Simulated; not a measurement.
{"series": "on several surfaces: first MoCl₅ dissociates at its bond to Cl; and in this step the fragment gives Cl to the face", "what_changes": "the surface", "about": "These values are gathered from the members' own records, and the series may have further members that aren't given here. A pair of members is compared in the methods that have both. The methods disagree on it if two put it in opposite orders, each by more than any stated margin, and it's otherwise too close to tell if one is within that margin. Signs are counted likewise. A percentage is null where the mean size is within the margin. Agreement between methods doesn't show that they're right.", "quantities": [{"quantity": "the barrier from the lowest earlier minimum on the surface to the saddle, in eV", "methods_and_checks": [{"for": ["bare Al(111)", "bare Cu(111)", "bare Ir(111)", "bare Mo(110)", "bare Pt(111)", "bare Ru(0001)", "bare Ta(110)", "bare W(110)"], "about": "Plane-wave PAW DFT on slabs in the DFT code, with no zero-point terms. A learned potential proposed the structures, r²SCAN+rVV10 converged them, and any other method is a single point on those. This sort of step hasn't been checked against measurements. Where 17 of our saddles' energies from the gas were set against experiments, mostly for small molecules on silicon and metals, r²SCAN+rVV10 was off by 0.38 eV on average (70% of their mean size), and too low in 16. On the same structures the error was 0.30 eV (55%) in rev-vdW-DF2, 0.28 eV (51%) in RPBE. RPBE has no dispersion term, so can put a state that dispersion binds, as it does a large adsorbed molecule, far too high. The methods' agreement is therefore also counted without it."}, {"for": ["bare Co(0001)", "bare Rh(111)"], "about": "Plane-wave PAW DFT on slabs in the DFT code, with no zero-point terms. A learned potential proposed the structures, r²SCAN+rVV10 converged them, and any other method is a single point on those. This sort of step hasn't been checked against measurements. Where 17 of our saddles' energies from the gas were set against experiments, mostly for small molecules on silicon and metals, r²SCAN+rVV10 was off by 0.38 eV on average (70% of their mean size), and too low in 16. On the same structures the error was 0.30 eV (55%) in rev-vdW-DF2, 0.28 eV (51%) in RPBE. The methods' agreement is therefore also counted without them."}], "members": [{"member": "bare Al(111)", "note": "Only a part of the step has a saddle."}, {"member": "bare Co(0001)", "r²SCAN+rVV10": 0.26, "rev-vdW-DF2": 0.22, "RPBE": 0.14}, {"member": "bare Cu(111)", "note": "Its own record lists a doubt. Its saddle is very loose, or another motion's.", "r²SCAN+rVV10": 0.54, "rev-vdW-DF2": 0.47, "RPBE": 0.39}, {"member": "bare Ir(111)", "note": "No saddle was found, and the barrier is unknown."}, {"member": "bare Mo(110)", "note": "Its own record lists a doubt.", "r²SCAN+rVV10": 0.2, "rev-vdW-DF2": 0.18, "RPBE": 0.22}, {"member": "bare Pt(111)", "note": "Its own record lists a doubt.", "r²SCAN+rVV10": 0.23, "rev-vdW-DF2": -0.04, "RPBE": -0.19}, {"member": "bare Rh(111)", "note": "Its own record lists a doubt.", "r²SCAN+rVV10": 0.3, "rev-vdW-DF2": 0.3, "RPBE": 0.25}, {"member": "bare Ru(0001)", "note": "Its own record lists a doubt.", "r²SCAN+rVV10": 0.24, "rev-vdW-DF2": 0.07, "RPBE": 0.2}, {"member": "bare Ta(110)", "note": "Its own record lists a doubt. It counts from a metastable form of the surface, which other members may not.", "r²SCAN+rVV10": 0.12, "rev-vdW-DF2": 0.09, "RPBE": 0.09}, {"member": "bare W(110)", "note": "Its own record lists a doubt.", "r²SCAN+rVV10": 0.09, "rev-vdW-DF2": 0.07, "RPBE": 0.0}], "agreement": {"margin": 0.03, "rev-vdW-DF2 against r²SCAN+rVV10": {"on_each_member's_sign": {"agree": 7, "disagree": 1}, "on_each_pair's_order": {"agree": 18, "disagree": 3, "too_close_to_tell": 7}, "mean_difference": -0.0775, "mean_absolute_difference_as_percent_of_the_mean_size": 31.3, "mean_absolute_difference_in_changes_between_members_as_percent_of_their_mean_size": 66.0}, "RPBE against r²SCAN+rVV10": {"on_each_member's_sign": {"agree": 6, "disagree": 1, "too_close_to_tell": 1}, "on_each_pair's_order": {"agree": 18, "disagree": 3, "too_close_to_tell": 7}, "mean_difference": -0.11, "mean_absolute_difference_as_percent_of_the_mean_size": 46.5, "mean_absolute_difference_in_changes_between_members_as_percent_of_their_mean_size": 93.4}}}, {"quantity": "the largest rise on the whole way from the reactants to the products, any desorption included, in eV", "methods_and_checks": [{"for": ["bare Al(111)", "bare Cu(111)", "bare Ir(111)", "bare Mo(110)", "bare Pt(111)", "bare Ru(0001)", "bare Ta(110)", "bare W(110)"], "about": "Plane-wave PAW DFT on slabs in the DFT code, with no zero-point terms. A learned potential proposed the structures, r²SCAN+rVV10 converged them, and any other method is a single point on those. This sort of step hasn't been checked against measurements. Where 17 of our saddles' energies from the gas were set against experiments, mostly for small molecules on silicon and metals, r²SCAN+rVV10 was off by 0.38 eV on average (70% of their mean size), and too low in 16. On the same structures the error was 0.30 eV (55%) in rev-vdW-DF2, 0.28 eV (51%) in RPBE. RPBE has no dispersion term, so can put a state that dispersion binds, as it does a large adsorbed molecule, far too high. The methods' agreement is therefore also counted without it."}, {"for": ["bare Co(0001)", "bare Rh(111)"], "about": "Plane-wave PAW DFT on slabs in the DFT code, with no zero-point terms. A learned potential proposed the structures, r²SCAN+rVV10 converged them, and any other method is a single point on those. This sort of step hasn't been checked against measurements. Where 17 of our saddles' energies from the gas were set against experiments, mostly for small molecules on silicon and metals, r²SCAN+rVV10 was off by 0.38 eV on average (70% of their mean size), and too low in 16. On the same structures the error was 0.30 eV (55%) in rev-vdW-DF2, 0.28 eV (51%) in RPBE. The methods' agreement is therefore also counted without them."}], "members": [{"member": "bare Al(111)", "note": "Its value was withheld."}, {"member": "bare Co(0001)", "r²SCAN+rVV10": 0.26, "rev-vdW-DF2": 0.25, "RPBE": 0.14}, {"member": "bare Cu(111)", "note": "Its own record lists a doubt. Its saddle is very loose, or another motion's.", "r²SCAN+rVV10": 0.54, "rev-vdW-DF2": 0.47, "RPBE": 0.39}, {"member": "bare Ir(111)", "note": "No saddle was found, and the barrier is unknown."}, {"member": "bare Mo(110)", "note": "Its own record lists a doubt.", "r²SCAN+rVV10": 0.2, "rev-vdW-DF2": 0.18, "RPBE": 0.22}, {"member": "bare Pt(111)", "note": "Its own record lists a doubt.", "r²SCAN+rVV10": 0.23, "rev-vdW-DF2": 0.0, "RPBE": 0.0}, {"member": "bare Rh(111)", "note": "Its own record lists a doubt.", "r²SCAN+rVV10": 0.3, "rev-vdW-DF2": 0.3, "RPBE": 0.25}, {"member": "bare Ru(0001)", "note": "Its own record lists a doubt.", "r²SCAN+rVV10": 0.24, "rev-vdW-DF2": 0.07, "RPBE": 0.2}, {"member": "bare Ta(110)", "note": "Its own record lists a doubt. It counts from a metastable form of the surface, which other members may not.", "r²SCAN+rVV10": 0.12, "rev-vdW-DF2": 0.09, "RPBE": 0.09}, {"member": "bare W(110)", "note": "Its own record lists a doubt.", "r²SCAN+rVV10": 0.09, "rev-vdW-DF2": 0.07, "RPBE": 0.0}], "agreement": {"margin": 0.03, "rev-vdW-DF2 against r²SCAN+rVV10": {"on_each_member's_sign": {"agree": 7, "disagree": 0, "too_close_to_tell": 1}, "on_each_pair's_order": {"agree": 18, "disagree": 3, "too_close_to_tell": 7}, "mean_difference": -0.0688, "mean_absolute_difference_as_percent_of_the_mean_size": 27.8, "mean_absolute_difference_in_changes_between_members_as_percent_of_their_mean_size": 60.6}, "RPBE against r²SCAN+rVV10": {"on_each_member's_sign": {"agree": 6, "disagree": 0, "too_close_to_tell": 2}, "on_each_pair's_order": {"agree": 18, "disagree": 2, "too_close_to_tell": 8}, "mean_difference": -0.0862, "mean_absolute_difference_as_percent_of_the_mean_size": 36.9, "mean_absolute_difference_in_changes_between_members_as_percent_of_their_mean_size": 62.0}}}, {"quantity": "the reaction energy, in eV", "methods_and_checks": [{"for": ["bare Al(111)", "bare Cu(111)", "bare Ir(111)", "bare Mo(110)", "bare Pt(111)", "bare Ru(0001)", "bare Ta(110)", "bare W(110)"], "about": "Plane-wave PAW DFT on slabs in the DFT code, with no zero-point terms. A learned potential proposed the structures, r²SCAN+rVV10 converged them, and any other method is a single point on those. This sort of step hasn't been checked against measurements. Where 17 of our saddles' energies from the gas were set against experiments, mostly for small molecules on silicon and metals, r²SCAN+rVV10 was off by 0.38 eV on average (70% of their mean size), and too low in 16. On the same structures the error was 0.30 eV (55%) in rev-vdW-DF2, 0.28 eV (51%) in RPBE. RPBE has no dispersion term, so can put a state that dispersion binds, as it does a large adsorbed molecule, far too high. The methods' agreement is therefore also counted without it."}, {"for": ["bare Co(0001)", "bare Rh(111)"], "about": "Plane-wave PAW DFT on slabs in the DFT code, with no zero-point terms. A learned potential proposed the structures, r²SCAN+rVV10 converged them, and any other method is a single point on those. This sort of step hasn't been checked against measurements. Where 17 of our saddles' energies from the gas were set against experiments, mostly for small molecules on silicon and metals, r²SCAN+rVV10 was off by 0.38 eV on average (70% of their mean size), and too low in 16. On the same structures the error was 0.30 eV (55%) in rev-vdW-DF2, 0.28 eV (51%) in RPBE. The methods' agreement is therefore also counted without them."}], "members": [{"member": "bare Al(111)", "note": "Its own record lists a doubt.", "r²SCAN+rVV10": 0.17, "rev-vdW-DF2": -0.49, "RPBE": -0.3}, {"member": "bare Co(0001)", "r²SCAN+rVV10": 0.16, "rev-vdW-DF2": -0.13, "RPBE": -0.28}, {"member": "bare Cu(111)", "note": "Its own record lists a doubt.", "r²SCAN+rVV10": 0.54, "rev-vdW-DF2": 0.43, "RPBE": 0.36}, {"member": "bare Ir(111)", "r²SCAN+rVV10": 0.15, "rev-vdW-DF2": 0.02, "RPBE": 0.08}, {"member": "bare Mo(110)", "note": "Its own record lists a doubt.", "r²SCAN+rVV10": -0.12, "rev-vdW-DF2": -0.12, "RPBE": -0.15}, {"member": "bare Pt(111)", "note": "Its own record lists a doubt.", "r²SCAN+rVV10": 0.03, "rev-vdW-DF2": -0.15, "RPBE": -0.28}, {"member": "bare Rh(111)", "note": "Its own record lists a doubt.", "r²SCAN+rVV10": -0.09, "rev-vdW-DF2": -0.27, "RPBE": -0.34}, {"member": "bare Ru(0001)", "note": "Its own record lists a doubt.", "r²SCAN+rVV10": -0.06, "rev-vdW-DF2": -0.26, "RPBE": -0.14}, {"member": "bare Ta(110)", "note": "Other bonds changed too, so its value isn't this step's."}, {"member": "bare W(110)", "note": "Its own record lists a doubt.", "r²SCAN+rVV10": -0.15, "rev-vdW-DF2": -0.12, "RPBE": -0.12}], "agreement": {"margin": 0.03, "rev-vdW-DF2 against r²SCAN+rVV10": {"on_each_member's_sign": {"agree": 5, "disagree": 2, "too_close_to_tell": 2}, "on_each_pair's_order": {"agree": 17, "disagree": 8, "too_close_to_tell": 11}, "mean_difference": -0.191, "mean_absolute_difference_as_percent_of_the_mean_size": 121.1, "mean_absolute_difference_in_changes_between_members_as_percent_of_their_mean_size": 88.9}, "RPBE against r²SCAN+rVV10": {"on_each_member's_sign": {"agree": 6, "disagree": 2, "too_close_to_tell": 1}, "on_each_pair's_order": {"agree": 16, "disagree": 10, "too_close_to_tell": 10}, "mean_difference": -0.2, "mean_absolute_difference_as_percent_of_the_mean_size": 126.5, "mean_absolute_difference_in_changes_between_members_as_percent_of_their_mean_size": 89.4}}}]}